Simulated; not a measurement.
{"step": "Si–H + H₂O → Si–OH + H₂", "site": "a dangling bond on Si, backed by two Si and one Ge (a centre of the Pb family)", "place": "0.9 Å into the Si₀.₅Ge₀.₅ from interface 1, strained Si₀.₅Ge₀.₅(001) under SiO₂", "stack": "SiO₂ on strained Si₀.₅Ge₀.₅(001)", "series": ["a molecule that takes the H off one passivated site (at H106, a dangling bond on Si, backed by two Si and one Ge (a centre of the Pb family)) in a stack of SiO₂ on strained Si₀.₅Ge₀.₅(001), by the molecule", "water at one passivated site (at H106, a dangling bond on Si, backed by two Si and one Ge (a centre of the Pb family)) in a stack of SiO₂ on strained Si₀.₅Ge₀.₅(001), by the passivant", "the step X–H + H₂O → X–OH + H₂ (X is the site's own atom), at the dangling bonds in a stack of SiO₂ on strained Si₀.₅Ge₀.₅(001)", "X–H + H₂O → X–OH + H₂ (X is the site's own atom), at the dangling bond that H106 leaves in a stack of SiO₂ on Si(001) (model 3), and in stacks of the same bonding, by the channel's share of Ge"], "model": "The clean cell has 208 atoms and is 10.9 × 10.9 Å in the plane. It repeats 18 Å of Si₀.₅Ge₀.₅ and 12 Å of amorphous SiO₂, with no vacuum. In the plane the Si₀.₅Ge₀.₅ has r²SCAN's lattice constant of Si (a = 5.444 Å). The alloy is ordered, but its atoms that bond to the film's anions are all Si, and so are those that bear H. Its band edges are those of a 16-atom cell, which in r²SCAN lay within 0.06 eV (about 10% of the gap) of the mean of six random 64-atom ones. The film is one small, fully bonded network of about 2.2 g/cm³, which stands in for the glass. The channel's atoms with one, two and three bonds to O number 2, 5 and 2 at interface 1, and 2, 5 and 0 at interface 2. The cell has the bonds of a model of SiO₂ on Si(001). That is one of 48 networks that were annealed by switching bonds under a model of springs, with six H atoms on chosen sorts of site. The learned potential PET-MAD relaxed the lowest, and r²SCAN chose among eight for a low energy, a clean gap, a small field in the channel and a usual density. The cell was aged until 47 anneals and pushes with PET-MAD proposed nothing that r²SCAN put 0.01 eV lower. r²SCAN then relaxed its atoms and its period. A real interface has many local structures, and this is only one. The disorder of so small a cell leaves a built-in field of about 0.5 V/nm in the film, in HSE06, which shifts its levels with depth.", "method": "Plane-wave PAW DFT in our DFT code, with waves that fade out about a cutoff of 510 eV and end at 561, the one k-point (¼, ¼, ¼) and 0.01 eV of Gaussian smearing. A model of springs sketched routes for this step, with its possible partners and the sides from which they meet. A learned potential followed those, and proposed 3 routes. The meta-GGA r²SCAN took a single point at each one's top, and relaxed the ends of each, with all atoms free in a fixed lattice. It ran a climbing-image nudged elastic band of five inner images on 3 of them, and the one with about the lowest top is given, with a preference for the named bonds and for low ends. The screened hybrid HSE06 then relaxed that route's ends and band again. The values in the double range-separated hybrid HISS are single points on HSE06's structures. The values in r²SCAN+rVV10 and the GGA RPBE are single points on r²SCAN's structures. The periodic images of each stage's fitted dipole are removed by this study's own model of layered dielectrics. Every functional's start, top and end were solved with a search for lower electronic states. This is one step at one site of one model, and another mechanism can be lower. The energies have no vibrations, tunnelling or temperature.", "known_errors": "Against 10 measured activation energies of H₂'s reaction with dangling bonds and of the H's loss, with zero-point terms, HSE06 was 0.35 eV off on average (16% of their size). That missed our marks, but beat predicting no change between like cases. The others' mean misses were: HISS 0.36 eV (17%), r²SCAN 0.39 eV (18%). At the Si and Ge of a channel, its barriers counted from H₂ in the gas were on average 0.33 eV too low (21%), and its energies to free an H atom 0.48 eV too high (18%). Some of the measured barriers count from H₂ dissolved in the oxide, which could move that first error by 0.1 eV (6%) either way. Those are all in Si, SiGe, SiC or SiO₂, and no other material's, passivant's or step's energy was checked. In 162 cases drawn at random, a wider search from another seed found a top over 0.1 eV lower in r²SCAN for 11, by up to 1.05 eV (65% of its barrier). In 124 cases, VASP's r²SCAN barrier on the same structures differed by 0.01 eV on average (0.9%).", "notes": ["In r²SCAN another route's start, with the reactants placed otherwise, lies 0.26 eV under this one's, so the barrier from there is that much higher."], "conventions": "The reaction energy is the end's less the start's. Each is this route's own local minimum, with the reactants or the products side by side, and their lowest form can lie well under it. Atoms keep their numbers in the clean stack, but for added ones and the site's own H, which follow those, and z runs across the layers. Each near atom is given in one periodic image, so a bond may cross the cell's edge. An IAO charge is an atom's charge in our DFT code's intrinsic atomic orbitals.", "bonds_in_HSE06": {"broken": ["Si100–H209", "O210–H212"], "formed": ["Si100–O210", "H209–H212"]}, "barrier_eV": {"HSE06": 1.41, "HISS": 1.59, "r²SCAN": 1.38, "r²SCAN+rVV10": 1.38, "RPBE": 1.24}, "reverse_barrier_eV": {"HSE06": 1.82, "HISS": 2.02, "r²SCAN": 1.85, "r²SCAN+rVV10": 1.83, "RPBE": 1.74}, "reaction_energy_eV": {"HSE06": -0.41, "HISS": -0.43, "r²SCAN": -0.47, "r²SCAN+rVV10": -0.46, "RPBE": -0.5}, "eV over the neutral passivated site alone and H₂O in the gas": {"start": {"HSE06": 0.22, "HISS": 0.16, "r²SCAN": -0.02, "r²SCAN+rVV10": -0.23, "RPBE": 0.66}, "top": {"HSE06": 1.64, "HISS": 1.75, "r²SCAN": 1.36, "r²SCAN+rVV10": 1.15, "RPBE": 1.9}, "end": {"HSE06": -0.19, "HISS": -0.27, "r²SCAN": -0.49, "r²SCAN+rVV10": -0.69, "RPBE": 0.16}}, "agreement_of_the_functionals": {"spread_of_the_barrier": "0.35 eV, or 25% of HSE06's barrier", "all_give_the_reaction_energy_one_sign": true}, "paths": {"HSE06": {"distance_along_it_angstrom": [0.0, 1.76, 3.52, 5.05, 6.54, 7.78, 9.23], "uncorrected_energy_eV": [0.0, 0.38, 1.41, -0.13, -0.35, -0.38, -0.41], "lengths_angstrom": {"Si100–H209": [1.48, 1.49, 1.75, 2.91, 3.21, 3.16, 3.33], "Si100–O210": [3.2, 2.65, 1.84, 1.66, 1.65, 1.65, 1.64], "H209–H212": [2.59, 1.95, 1.07, 0.74, 0.74, 0.74, 0.74], "O210–H212": [0.97, 0.96, 1.18, 2.16, 2.32, 2.79, 2.25]}}, "r²SCAN": {"distance_along_it_angstrom": [0.0, 1.7, 3.52, 4.95, 6.8, 7.65, 8.72], "uncorrected_energy_eV": [0.0, 0.36, 1.38, -0.14, -0.42, -0.42, -0.47], "lengths_angstrom": {"Si100–H209": [1.49, 1.49, 1.75, 2.87, 3.24, 3.58, 3.32], "Si100–O210": [3.24, 2.72, 1.85, 1.67, 1.66, 1.66, 1.65], "H209–H212": [2.62, 1.99, 1.08, 0.74, 0.74, 0.74, 0.74], "O210–H212": [0.97, 0.96, 1.18, 2.14, 2.34, 2.27, 2.26]}}}, "hydrogen's_vibrations_in_r²SCAN": {"moving_atoms_with_all_others_held": ["H209", "H212"], "harmonic_modes_per_cm": {"start": [529, 566, 689, 1250, 2166, 3518], "top": ["1270i", 446, 926, 1229, 1711, 1790], "end": [228, 330, 419, 454, 532, 4414]}, "zero_point_energy_to_add_eV": {"barrier": {"H": -0.162, "D": -0.115}, "reverse_barrier": {"H": -0.017, "D": -0.012}, "reaction_energy": {"H": -0.145, "D": -0.103}}}, "rates": {"about": "Estimates as (kT/h) exp(−barrier/kT), with any zero-point term above, and with no entropy or tunnelling. They are for atoms that already lie as at that end, so the supply of a reactant isn't in them. A barrier under 0.15 eV has none, nor has a path with no top between its ends, or an end that is held or that lies over a dip. The isotope ratio is from the harmonic partition functions of the modes above. An error of 0.1 eV is a factor of 18 at 125 °C, and of 6 at 400 °C.", "forward at 125 °C": {"log10_per_second": {"HSE06": -2.9, "HISS": -5.2, "r²SCAN": -2.5, "r²SCAN+rVV10": -2.5, "RPBE": -0.7}, "spread_in_decades": 4.5, "rate_over_that_with_D_for_every_moving_H": 4.5}, "forward at 400 °C": {"log10_per_second": {"HSE06": 3.8, "HISS": 2.5, "r²SCAN": 4.0, "r²SCAN+rVV10": 4.0, "RPBE": 5.1}, "spread_in_decades": 2.6, "rate_over_that_with_D_for_every_moving_H": 2.6}, "reverse at 125 °C": {"log10_per_second": {"HSE06": -9.9, "HISS": -12.4, "r²SCAN": -10.3, "r²SCAN+rVV10": -10.0, "RPBE": -8.9}, "spread_in_decades": 3.5, "rate_over_that_with_D_for_every_moving_H": 2.2}, "reverse at 400 °C": {"log10_per_second": {"HSE06": -0.4, "HISS": -1.8, "r²SCAN": -0.6, "r²SCAN+rVV10": -0.4, "RPBE": 0.2}, "spread_in_decades": 2.0, "rate_over_that_with_D_for_every_moving_H": 2.1}}, "electrons_in_HSE06": {"gap of Si₀.₅Ge₀.₅, eV": 0.74, "start": {"iao_charges": {"H209": -0.07, "O210": -0.79, "H211": 0.38, "H212": 0.38, "Si100": 0.08}}, "top": {"iao_charges": {"H209": -0.21, "O210": -0.73, "H211": 0.41, "H212": 0.3, "Si100": 0.4}}, "end": {"iao_charges": {"H209": -0.02, "O210": -0.82, "H211": 0.39, "H212": 0.02, "Si100": 0.55}}}, "ends_in_HSE06": {"start": [{"atom": "H209", "bonds_angstrom": {"Si100": 1.481}}, {"atom": "O210", "bonds_angstrom": {"H211": 0.957, "H212": 0.966}, "bond_angles_degrees": [105.4]}, {"atom": "H211", "bonds_angstrom": {"O210": 0.957}}, {"atom": "H212", "bonds_angstrom": {"O210": 0.966}}, {"atom": "Si100", "bonds_angstrom": {"H209": 1.481, "Si92": 2.308, "Si105": 2.309, "Ge93": 2.402}, "bond_angles_degrees": [99.2, 104.2, 111.7, 112.6, 112.8, 116.6]}], "end": [{"atom": "H209", "bonds_angstrom": {"H212": 0.744}}, {"atom": "O210", "bonds_angstrom": {"H211": 0.962, "Si100": 1.642}, "bond_angles_degrees": [121.3]}, {"atom": "H211", "bonds_angstrom": {"O210": 0.962}}, {"atom": "H212", "bonds_angstrom": {"H209": 0.744}}, {"atom": "Si100", "bonds_angstrom": {"O210": 1.642, "Si105": 2.309, "Si92": 2.338, "Ge93": 2.39}, "bond_angles_degrees": [101.3, 107.3, 107.6, 110.6, 113.7, 115.2]}]}, "near_atoms_in_HSE06_angstrom": {"start": {"H212": [0.7, 2.41, -0.07], "H209": [0.2, -0.03, -0.78], "O210": [1.47, 1.9, 0.23], "H211": [1.13, 1.31, 0.91], "Si100": [1.27, -0.86, -1.39], "O107": [-1.64, 1.4, -2.15], "O197": [-2.35, 1.76, 0.32], "O192": [-1.93, 0.37, 2.48], "Si105": [2.63, -1.85, 0.19], "Si97": [-1.96, 2.53, -1.05], "O172": [2.0, 1.2, 2.78], "O108": [-0.48, 3.24, -1.07], "O174": [3.19, -0.55, 1.05], "Si92": [0.14, -2.28, -2.82], "O190": [-1.57, -3.19, -0.07], "Ge93": [2.9, 0.48, -2.52], "O200": [2.08, -2.89, 1.34], "Si89": [-2.63, 0.32, -2.88], "Si135": [3.0, -0.06, 2.59], "O204": [-2.48, -2.26, 2.16], "Si131": [-2.92, -2.73, 0.68], "Si134": [-2.57, -0.97, 3.13], "O206": [2.34, -1.29, 3.4], "Si90": [0.32, 3.53, -2.54], "Si117": [1.93, -2.79, 2.95], "O157": [0.61, 3.4, 2.84], "O183": [0.4, -3.17, 3.3], "Si127": [2.08, 2.8, 3.06], "O171": [4.25, 2.57, -0.05], "O203": [2.38, 4.53, -0.09], "O188": [3.19, 3.52, 2.15], "Si123": [3.65, 3.89, 0.66], "Si98": [1.57, 5.11, -1.38]}, "top, those over 0.1 Å from the start": {"H212": [0.0, 0.0, 0.0], "H209": [-0.26, -1.01, -0.26], "O210": [0.8, 0.79, -0.34], "H211": [1.4, 1.09, 0.36], "Si100": [1.21, -0.79, -1.19], "O172": [2.02, 1.3, 2.46], "O174": [3.3, -0.57, 1.02], "Si92": [0.14, -2.18, -2.74], "Si135": [3.01, 0.01, 2.5], "O206": [2.27, -1.16, 3.34], "O171": [4.12, 2.5, -0.03], "O188": [3.17, 3.63, 2.13]}, "end, those over 0.1 Å from the start": {"H212": [0.02, -0.78, 1.42], "H209": [-0.07, -1.5, 1.58], "O210": [0.45, 0.33, -0.49], "H211": [0.37, 1.24, -0.78], "Si100": [1.36, -0.75, -1.33], "O172": [1.97, 1.26, 2.59], "O108": [-0.36, 3.08, -1.04], "O174": [3.29, -0.56, 1.04], "Si92": [0.16, -2.19, -2.73], "Ge93": [2.98, 0.48, -2.58], "O200": [2.19, -2.91, 1.35], "O171": [4.14, 2.5, -0.04], "O203": [2.34, 4.45, -0.11]}}, "other_routes_in_r²SCAN": ["Its top lies 0.09 eV over the given one's.", "Its top lies 0.09 eV over the given one's."], "run_times": ["r²SCAN relaxation in our DFT code (208 atoms): 57 s on 16 vCPUs (AMD EPYC).", "r²SCAN single point with a search for lower states in our DFT code, 4 runs (208 to 211 atoms): 113 to 242 s each on 16 vCPUs (AMD EPYC, AMD EPYC 9755, Intel Xeon 6975P-C).", "sketches of the reaction's routes from a model of springs: 3 s on 2 vCPUs (AMD EPYC).", "searches for saddles and their ends with a learned potential, and not DFT (211 atoms): 52 s on one shared H100.", "r²SCAN single point in our DFT code, 3 runs (211 atoms): 33 to 92 s each on 16 vCPUs (AMD EPYC, AMD EPYC 9755).", "r²SCAN relaxation of a reaction's end in our DFT code, 6 runs (211 atoms): 77 to 221 s each on 16 vCPUs (AMD EPYC, Intel Xeon, Intel Xeon 6975P-C).", "r²SCAN elastic band in our DFT code, 3 runs (211 atoms): 1,289 to 1,805 s each on 16 vCPUs (AMD EPYC 9755, Intel Xeon 6975P-C).", "HSE06 relaxation in our DFT code (208 atoms): 292 s on 16 vCPUs (AMD EPYC).", "HSE06 single point with a search for lower states in our DFT code (208 atoms): 31 s on one H200.", "HSE06 relaxation of a reaction's end in our DFT code, 2 runs (211 atoms): 226 to 405 s each on 16 vCPUs (AMD EPYC, Intel Xeon 6975P-C).", "HSE06 elastic band in our DFT code (211 atoms): 3,052 s on 32 vCPUs (Intel Xeon).", "HSE06 single point with a search for lower states in our DFT code, 3 runs (211 atoms): 486 to 679 s each on 32 vCPUs (AMD EPYC, Intel Xeon).", "HISS single point with a search for lower states in our DFT code, 3 runs (211 atoms): 522 to 774 s each on 32 vCPUs (AMD EPYC).", "HISS single point with a search for lower states in our DFT code (208 atoms): 64 s on one H100.", "RPBE single point with a search for lower states in our DFT code, 4 runs (208 to 211 atoms): 84 to 134 s each on 16 vCPUs (AMD EPYC, AMD EPYC 9755, Intel Xeon 6975P-C).", "r²SCAN+rVV10 single point with a search for lower states in our DFT code, 4 runs (208 to 211 atoms): 90 to 240 s each on 16 vCPUs (AMD EPYC, AMD EPYC 9755, Intel Xeon).", "r²SCAN displacements of hydrogen in our DFT code, 3 runs (211 atoms): 273 to 484 s each on 16 vCPUs (AMD EPYC, AMD EPYC 9755, Intel Xeon 6975P-C)."]}